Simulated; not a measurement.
{"formula": "YB", "space_group": "R-3m", "property": "relaxed structure and formation energy", "method": {"name": "r²SCAN+rVV10", "program": "dft", "known_error": "On layered crystals in our tests, it missed measured formation enthalpies by 0.08 eV per atom and volumes by 1.9% on average. Its competing phases and elements may have used any of our builds. Put on one zero, their energies agreed within 0.13 meV per atom in nine of ten, but about one magnetic run in fifty ended in another state."}, "notes": ["A learned potential took the relaxation's first steps, and DFT finished it. No distortion of lower symmetry was looked for, except any that an order of spins or orbitals brings, so the crystal may be unstable against one.", "In our tests the cohesive energies of 22 transition metals missed by 0.4 eV per atom on average, and a compound carries its elements' errors in proportion.", "The states at the Fermi level are averaged over about 0.1 eV."], "structure": {"cell": {"a": 3.338, "c": 21.262}, "sites": [["Y", "6c", 0, 0, 0.0879], ["B", "6c", 0, 0, 0.3327]], "relaxed_in": "r²SCAN+rVV10", "before_relaxation": {"source": "a calculated one, made by putting other elements into a structure from the Materials Project or the Crystallography Open Database and relaxing it with the learned potential PET-OMat", "space_group": "R-3m", "cell": {"a": 3.322, "c": 21.413}, "sites": [["Y", "6c", 0, 0, 0.0864], ["B", "6c", 0, 0, 0.3333]]}}, "values": {"formation_energy_eV_per_atom": -0.432, "cohesive_energy_eV_per_atom": 5.75, "band_gap_eV": 0.0, "states_at_fermi_level_per_eV_per_atom": 0.64, "unenhanced_sommerfeld_coefficient_mJ_per_K2_per_mol_of_atoms": 1.51, "density_g_per_cm3": 4.84, "volume_Å3_per_atom": 17.1, "magnetic_order": "ferrimagnetic", "kind_of_order_is_decided_in_this_method": false, "net_moment_μB_per_formula_unit": 0.04, "dimensions_of_bonding": 2, "is_polar": false, "nearest_neighbours_Å": {"B–B": 1.93, "Y–B": 2.68}, "neighbours": {"Y": "6 B (3 at 2.68 and 3 at 2.69 Å) and 6 Y at 3.34 Å", "B": "3 B at 1.93 Å and 6 Y (3 at 2.68 and 3 at 2.69 Å)"}, "energy_above_hull_meV_per_atom": null}, "notes_on_the_results": {"notes": ["The energy above the hull has no value, since the competing phases weren't searched for spins that no one atom holds, which could lower them too. Nor were the elements, so the formation energy may be too low. The crystal's state without spin lies at least 60 meV per atom above the hull, by our list of measured and predicted phases in the same method, and perhaps much more. Another structure of this formula, one from Alexandria in space group Cmcm, lies 31 meV per atom below the crystal's state without spin.", "The strongest bonds, judged by their lengths, form layers, and the shortest contact between those is Y–Y at 3.87 Å.", "The formation energy is relative to hcp Y (ferromagnetic in r²SCAN+rVV10, unlike the real metal; the moments lower that metal by about 40 meV per Y atom) and α-rhombohedral B.", "The magnetic order is undecided, since the lowest states are too close to rank with confidence. The spin density's absolute value adds up to 0.24 μB per formula unit, and the moments within atomic spheres, without their signs, to 0.01. Before it's relaxed, this state lies 1.8 meV per atom below the one without spin, and 1.9 on a finer k-mesh. DFT often gives a metal weak moments that the real one lacks, so this one's may not be real."]}, "run_times": {"relaxation_and_ground_state": ["r²SCAN+rVV10 single point, 27 runs: from 4 s (4 atoms, 578 k-points, light settings) to 91 s (4 atoms, 10,584 k-points, spin-polarised) on 4 vCPUs, summing to 7.7 min.", "r²SCAN+rVV10 relaxation, 4 runs (4 atoms): from 15 s (722 k-points, spin-polarised, 5 steps) to 82 s (3,200 k-points, spin-polarised, 6 steps) on 4 vCPUs, summing to 2.3 min.", "r²SCAN+rVV10 single point with band energies (4 atoms, 3,200 k-points, bands at 319 k-points, spin-polarised): 75 s on 4 vCPUs (Intel Xeon).", "Together these used 45 vCPU-minutes."]}}